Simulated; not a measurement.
{"formula": "La6MgIn5", "space_group": "Cmmm", "property": "plasma frequency and Fermi velocity", "method": {"name": "r²SCAN", "program": "The DFT code and BoltzTraP2 26.3.1", "known_error": "In our tests on 28 metals, its plasma frequencies missed the measured ones by 13% in the median and were mostly too high, most of all in the magnets Fe and FeSn, at 1.7 and 2.6 times the measured."}, "notes": ["BoltzTraP2 interpolated the bands from 1734 irreducible k-points. The sums over the Fermi surface are at 300 K, without spin–orbit coupling. The plasma frequency is Drude's, unscreened. All electrons are taken to have one mean free path λ, which isn't calculated. Correlations that make electrons heavier are left out."], "structure": {"cell": {"a": 5.602, "b": 16.877, "c": 7.902}, "sites": [["La", "4k", 0, 0, 0.2546], ["La", "8n", 0, 0.3307, 0.2488], ["Mg", "2b", 0.5, 0, 0], ["In", "2c", 0.5, 0, 0.5], ["In", "4i", 0, 0.1592, 0], ["In", "4j", 0, 0.1661, 0.5]], "relaxed_in": "r²SCAN", "starting_structure": "a calculated one from the Alexandria database"}, "values": {"plasma_frequency_eV": 2.43, "rms_fermi_velocity_1e5_m_per_s": 3.34, "resistivity_times_mean_free_path_1e-16_ohm_m2": 32.6, "lowest_plasma_frequency_eV": 2.27, "highest_plasma_frequency_eV": 2.58, "resistivity_times_mean_free_path_along_best_axis_1e-16_ohm_m2": 30.3, "resistivity_times_mean_free_path_along_worst_axis_1e-16_ohm_m2": 35.7}, "ground_state": {"method": "r²SCAN", "program": "dft", "energy_above_hull_meV_per_atom": 26, "magnetic_order": "none"}, "notes_on_the_results": {"notes": ["The plasma frequency is 2.58 eV along b, 2.42 along c and 2.27 along a, with a root mean square of 2.43. On their own k-mesh, these sums have 0.63 states per eV and atom at the Fermi level.", "The resistivity times λ is 30.3 × 10⁻¹⁶ Ω m² along b, 32.1 along c and 35.7 along a, with a harmonic mean of 32.6."]}, "run_times": {"this_property": ["r²SCAN single point with band energies, 9 runs (12 atoms, 144 k-points): from 11 s (bands at 45 k-points) to 1.7 min (bands at 1,734 k-points) on 16 vCPUs (AMD EPYC), summing to 5.5 min.", "BoltzTraP2, band interpolation and Boltzmann transport, 5 runs (12 atoms): from 2 s (9 bands, 45 irreducible k-points) to 18 s (8 bands, 1,734 irreducible k-points) on 4 vCPUs (AMD EPYC), summing to 32 s.", "Together these used 90 vCPU-minutes."]}}